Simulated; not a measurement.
{"formula": "AuSn5Te4", "space_group": "I4/mmm", "property": "Mössbauer parameters", "of": {"nucleus": "197Au"}, "method": {"name": "r²SCAN+rVV10", "program": "dft", "known_error": "Those of linear gold(I) were 11 to 38% too small, and those of square-planar gold(III) up to 1.9 mm/s off, most of all where the measured one is near zero."}, "notes": ["Spin–orbit coupling is left out, which can move the gradients at and beside Au, Sn and Te. In our tests it moved some heavy elements' by next to nothing, and Bi's in Bi₂Se₃ by over half.", "The line was fitted to shifts from −1.47 to +2.45 mm/s, so one outside that range may be further off."], "values": {"sites": {"Au": {"isomer_shift_mm_per_s": null, "quadrupole_splitting_mm_per_s": -1.08, "Vzz_1e21_V_per_m2": -10.2, "asymmetry": 0, "Vzz_axis": "along c (towards a neighbouring Sn)"}}}, "structure": {"cell": {"a": 4.362, "c": 30.919}, "sites": [["Au", "2a", 0, 0, 0], ["Sn", "2b", 0, 0, 0.5], ["Sn", "4e", 0, 0, 0.0892], ["Sn", "4e", 0, 0, 0.2981], ["Te", "4e", 0, 0, 0.1975], ["Te", "4e", 0, 0, 0.3984]], "relaxed_in": "r²SCAN+rVV10", "starting_structure": "a calculated one from the Alexandria database"}, "ground_state": {"method": "r²SCAN+rVV10", "program": "dft", "energy_above_hull_meV_per_atom": 63, "magnetic_order": "none"}, "notes_on_the_results": {"notes": ["The parameters are for atoms at rest. Velocities are for the γ ray of 77.3 keV. The splitting has the sign of eQVzz, for the ground level's tabulated quadrupole moment Q of +547 mb (Stone, IAEA, INDC(NDS)-0833, 2021).", "At Au the isomer shift comes out as +4.04 mm/s.", "At Au, a coarser mesh of k-points changes the quadrupole splitting by 0.19 mm/s.", "By Löwdin's projections in the DFT code, Au's d orbitals hold 9.66 electrons, and dxy + dx²−y² − (dxz + dyz)/2 − dz² is +0.05, with z along the axis of Vzz. These counts move charge from anions to cations, so they compare only between sites with like neighbours, and to about 0.03 electron. A positive imbalance makes Vzz more positive, but uneven p orbitals, which aren't counted, often outweigh it.", "The isomer shift is against a source in Pt, from the density at the nucleus by a straight line that is fitted to the measured shifts of 12 sites. It misses those by nearly a fifth of their range, so the shift isn't given as a value."]}, "run_times": {"this_property": ["r²SCAN+rVV10 single point with electric field gradients (10 atoms, 1,600 k-points): 1.7 min on 4 vCPUs (Intel Xeon).", "r²SCAN+rVV10 single point with electric field gradients on a coarser k-mesh as a check (10 atoms, 675 k-points): 88 s on 4 vCPUs (Intel Xeon).", "r²SCAN+rVV10 single point (10 atoms, 288 k-points): 35 s on 4 vCPUs (AMD EPYC).", "Together these used 15 vCPU-minutes."]}}